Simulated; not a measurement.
{"formula": "KLiIn2O4", "space_group": "Cmcm", "property": "spin–orbit splittings at the band edges", "method": {"name": "r²SCAN with spin–orbit coupling", "program": "dft", "known_error": "In our tests on 11 semiconductors with no atom heavier than tellurium, r²SCAN's split-off energies were typically 5% under the measured ones (in Carrier and Wei, arXiv:cond-mat/0403409), while its gaps are usually too narrow, and its spin splittings have had only one test against measurement (Sakano et al., arXiv:1205.3005)."}, "notes": ["The bands, and so the gap, were made self-consistent with spin–orbit coupling, with no atom moved.", "The crystal has an inversion, which with time reversal keeps every level twofold, so no band's spins are split.", "Coordinates of k are in the reciprocal axes of the conventional cell.", "The remaining notes are on the crystal's structure and ground state.", "The gap of an oxide of Zn, Cd, In or tetravalent Sn in r²SCAN is often half the real one."], "values": {"r²SCAN_gap_without_the_coupling_eV": 1.8, "r²SCAN_gap_with_the_coupling_eV": 1.8, "valence_top_at": "near k = (0.14, 0.99, 0)", "conduction_bottom_at": "Γ", "valence_spin_splitting_meV": 0, "valence_spin_splitting_coefficient_α_eV_Å": 0, "conduction_spin_splitting_meV": 0, "conduction_spin_splitting_coefficient_α_eV_Å": 0}, "structure": {"cell": {"a": 3.3, "b": 10.957, "c": 11.174}, "sites": [["K", "4c", 0, 0.1013, 0.25], ["Li", "4c", 0, 0.8235, 0.25], ["In", "8f", 0, 0.3655, 0.0588], ["O", "4a", 0, 0, 0], ["O", "4c", 0, 0.4099, 0.25], ["O", "8f", 0, 0.2577, 0.6028]], "relaxed_in": "r²SCAN", "starting_structure": "a calculated one from the Alexandria database"}, "ground_state": {"method": "r²SCAN", "program": "dft", "energy_above_hull_meV_per_atom": 44, "magnetic_order": "none"}, "notes_on_the_results": {"notes": ["Without the coupling, neither edge is a threefold level that lies clear of the other bands, so no split-off energy is given."]}, "run_times": {"this_property": ["r²SCAN+SOC single point with band energies (16 atoms, 48 k-points, with a search for the band edges over many further k-points): 14 s on 16 vCPUs (Intel Xeon)."]}}